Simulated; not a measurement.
{"formula": "Ba2Au3Ga4Ge", "space_group": "P-4m2", "property": "Mössbauer parameters", "of": {"nucleus": "197Au"}, "method": {"name": "r²SCAN", "program": "dft", "known_error": "Those of linear gold(I) were 11 to 38% too small, and those of square-planar gold(III) up to 1.9 mm/s off, most of all where the measured one is near zero."}, "notes": ["Spin–orbit coupling is left out, which can move the gradients at and beside Au. In our tests it moved some heavy elements' by next to nothing, and Bi's in Bi₂Se₃ by over half.", "The line was fitted to shifts from −1.47 to +2.45 mm/s, so one outside that range may be further off."], "caution": "Some of these results are doubtful; see the notes after them.", "values": {"sites": {"Au1": {"isomer_shift_mm_per_s": null, "quadrupole_splitting_mm_per_s": -0.11, "Vzz_1e21_V_per_m2": -1.03, "asymmetry": 0, "Vzz_axis": "along c"}, "Au2": {"isomer_shift_mm_per_s": null, "quadrupole_splitting_mm_per_s": -0.32, "Vzz_1e21_V_per_m2": -2.98, "asymmetry": 0.02, "Vzz_axis": "along c (towards a neighbouring Ga)"}}}, "structure": {"cell": {"a": 4.618, "c": 10.664}, "sites": [["Ba", "2g", 0, 0.5, 0.2494], ["Au", "1a", 0, 0, 0], ["Au", "2g", 0, 0.5, 0.6233], ["Ga", "1c", 0.5, 0.5, 0.5], ["Ga", "1d", 0, 0, 0.5], ["Ga", "2g", 0, 0.5, 0.8709], ["Ge", "1b", 0.5, 0.5, 0]], "relaxed_in": "r²SCAN", "starting_structure": "a calculated one from the Alexandria database"}, "ground_state": {"method": "r²SCAN", "program": "dft", "energy_above_hull_meV_per_atom": 16, "magnetic_order": "none"}, "notes_on_the_results": {"notes": ["The parameters are for atoms at rest. Velocities are for the γ ray of 77.3 keV. The splitting has the sign of eQVzz, for the ground level's tabulated quadrupole moment Q of +547 mb (Stone, IAEA, INDC(NDS)-0833, 2021). A site's number counts its element's sites in the structure's order.", "At Au1 the isomer shift comes out as +4.05 mm/s.", "At Au1, a coarser mesh of k-points changes the quadrupole splitting by 0.01 mm/s.", "At Au2 the isomer shift comes out as +4.57 mm/s.", "By Löwdin's projections in the DFT code, Au1's d orbitals hold 9.61 electrons, and dxy + dx²−y² − (dxz + dyz)/2 − dz² is −0.01, with z along the axis of Vzz; Au2's d orbitals hold 9.56 electrons, and dxy + dx²−y² − (dxz + dyz)/2 − dz² is −0.02, with z along the axis of Vzz. These counts move charge from anions to cations, so they compare only between sites with like neighbours, and to about 0.03 electron. A positive imbalance makes Vzz more positive, but uneven p orbitals, which aren't counted, often outweigh it.", "The isomer shift is against a source in Pt, from the density at the nucleus by a straight line that is fitted to the measured shifts of 12 sites. It misses those by nearly a fifth of their range, so the shift isn't given as a value."]}, "run_times": {"this_property": ["r²SCAN single point with electric field gradients (10 atoms, 1,690 k-points): 3.0 min on 4 vCPUs (Intel Xeon).", "r²SCAN single point with electric field gradients on a coarser k-mesh as a check (10 atoms, 784 k-points): 97 s on 4 vCPUs (Intel Xeon).", "r²SCAN single point (10 atoms, 384 k-points): 43 s on 4 vCPUs (AMD EPYC).", "Together these used 21 vCPU-minutes."]}}